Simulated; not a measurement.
{"formula": "Li3Ba2TaN4", "space_group": "C2/c", "property": "infrared spectrum", "method": {"name": "r²SCAN, from the harmonic vibrations at Γ and the Born charges", "program": "dft", "known_error": "In our tests of r²SCAN on 200 measured infrared and Raman lines of 41 crystals, half of the frequencies were within 1.6% and nine in ten within 7%, soft ones worst, but no intensity was compared with a measurement."}, "notes": ["By symmetry, the optical modes are 14Ag + 16Bg, seen in Raman spectra alone; and 13Au + 14Bu, seen in infrared spectra alone.", "Only a few kinds of bond are examined in naming a mode's motion, so it may also stretch others.", "The lines are at their harmonic, transverse frequencies. Stability away from Γ wasn't calculated. Intensities are areas, averaged over directions and for a mole of the formula as it's written. A relative one has the largest as 100, and is null where symmetry forbids the line. Brackets give the direction of the field that is absorbed. Only the main shares of the kinetic energy are given.", "The values leave out spin–orbit coupling.", "The remaining notes are on the crystal's structure and ground state.", "The gap in r²SCAN is typically 20 to 30% too narrow, by our tests."], "caution": "Some of these results are doubtful; see the notes after them.", "structure": {"cell": {"a": 11.253, "b": 5.655, "c": 11.063, "beta": 118.79}, "sites": [["Li", "4e", 0, 0.1142, 0.25], ["Li", "8f", 0.1788, 0.2103, 0.5451], ["Ba", "8f", 0.1514, 0.2794, 0.1107], ["Ta", "4e", 0, 0.6345, 0.25], ["N", "8f", 0.078, 0.1631, 0.6629], ["N", "8f", 0.1373, 0.4276, 0.387]], "relaxed_in": "r²SCAN", "starting_structure": "a calculated one from the Materials Project"}, "values": {"infrared_active_lines": 27, "strongest_line_cm-1": 657, "its_intensity_km_per_mol": 1912, "total_intensity_km_per_mol": 8643, "highest_polar_longitudinal_frequency_cm-1": 839, "lines": [{"frequency_cm-1": 52, "symmetry": "Bu (⊥ b)", "relative_intensity": 2, "raman_active": false, "kinetic_energy": "N 47%, Ba 28%, Li 22%"}, {"frequency_cm-1": 55, "symmetry": "Ag", "relative_intensity": null, "raman_active": true, "kinetic_energy": "Ba 82%"}, {"frequency_cm-1": 60, "symmetry": "Bg", "relative_intensity": null, "raman_active": true, "kinetic_energy": "Ba 57%, N 25%"}, {"frequency_cm-1": 74, "symmetry": "Bg", "relative_intensity": null, "raman_active": true, "kinetic_energy": "Ba 90%"}, {"frequency_cm-1": 81, "symmetry": "Ag", "relative_intensity": null, "raman_active": true, "kinetic_energy": "Ba 83%"}, {"frequency_cm-1": 85, "symmetry": "Au (∥ b)", "relative_intensity": 0, "raman_active": false, "kinetic_energy": "Ba 98%"}, {"frequency_cm-1": 87, "symmetry": "Bu (⊥ b)", "relative_intensity": 2, "raman_active": false, "kinetic_energy": "Ba 74%, N 15%"}, {"frequency_cm-1": 92, "symmetry": "Bg", "relative_intensity": null, "raman_active": true, "kinetic_energy": "Ba 38%, Ta 27%, N 25%"}, {"frequency_cm-1": 93, "symmetry": "Au (∥ b)", "relative_intensity": 8, "raman_active": false, "kinetic_energy": "Ba 60%, Ta 31%"}, {"frequency_cm-1": 98, "symmetry": "Bg", "relative_intensity": null, "raman_active": true, "kinetic_energy": "Ba 67%, Ta 18%"}, {"frequency_cm-1": 107, "symmetry": "Ag", "relative_intensity": null, "raman_active": true, "kinetic_energy": "Ta 52%, Ba 35%", "motion": "shifts TaN₄ groups"}, {"frequency_cm-1": 109, "symmetry": "Ag", "relative_intensity": null, "raman_active": true, "kinetic_energy": "Ba 77%, Ta 16%"}, {"frequency_cm-1": 118, "symmetry": "Au (∥ b)", "relative_intensity": 3, "raman_active": false, "kinetic_energy": "Ba 85%"}, {"frequency_cm-1": 120, "symmetry": "Bu (⊥ b)", "relative_intensity": 11, "raman_active": false, "kinetic_energy": "Ba 42%, Ta 27%, N 20%"}, {"frequency_cm-1": 122, "symmetry": "Bu (⊥ b)", "relative_intensity": 16, "raman_active": false, "kinetic_energy": "Ba 46%, Ta 32%, N 18%"}, {"frequency_cm-1": 132, "symmetry": "Bg", "relative_intensity": null, "raman_active": true, "kinetic_energy": "Ta 47%, Ba 26%, N 22%", "motion": "shifts TaN₄ groups"}, {"frequency_cm-1": 159, "symmetry": "Bg", "relative_intensity": null, "raman_active": true, "kinetic_energy": "Ta 60%, N 19%", "motion": "shifts TaN₄ groups"}, {"frequency_cm-1": 165, "symmetry": "Au (∥ b)", "relative_intensity": 0, "raman_active": false, "kinetic_energy": "N 78%, Li 20%", "motion": "turns TaN₄ groups"}, {"frequency_cm-1": 167, "symmetry": "Ag", "relative_intensity": null, "raman_active": true, "kinetic_energy": "N 75%", "motion": "turns TaN₄ groups"}, {"frequency_cm-1": 206, "symmetry": "Bg", "relative_intensity": null, "raman_active": true, "kinetic_energy": "N 87%", "motion": "turns TaN₄ groups"}, {"frequency_cm-1": 220, "symmetry": "Bu (⊥ b)", "relative_intensity": 0, "raman_active": false, "kinetic_energy": "Li 57%, N 26%, Ta 16%"}, {"frequency_cm-1": 241, "symmetry": "Bu (⊥ b)", "relative_intensity": 0, "raman_active": false, "kinetic_energy": "N 79%, Li 16%", "motion": "turns TaN₄ groups"}, {"frequency_cm-1": 250, "symmetry": "Bg", "relative_intensity": null, "raman_active": true, "kinetic_energy": "Li 63%, N 34%"}, {"frequency_cm-1": 251, "symmetry": "Au (∥ b)", "relative_intensity": 22, "raman_active": false, "kinetic_energy": "N 71%, Li 25%", "motion": "bends TaN₄ groups"}, {"frequency_cm-1": 264, "symmetry": "Ag", "relative_intensity": null, "raman_active": true, "kinetic_energy": "N 75%, Li 20%", "motion": "bends TaN₄ groups"}, {"frequency_cm-1": 276, "symmetry": "Bu (⊥ b)", "relative_intensity": 2, "raman_active": false, "kinetic_energy": "N 59%, Li 22%, Ta 19%", "motion": "bends TaN₄ groups"}, {"frequency_cm-1": 279, "symmetry": "Bg", "relative_intensity": null, "raman_active": true, "kinetic_energy": "Li 45%, N 40%"}, {"frequency_cm-1": 306, "symmetry": "Bu (⊥ b)", "relative_intensity": 30, "raman_active": false, "kinetic_energy": "N 79%", "motion": "bends TaN₄ groups"}, {"frequency_cm-1": 315, "symmetry": "Au (∥ b)", "relative_intensity": 3, "raman_active": false, "kinetic_energy": "N 54%, Li 45%"}, {"frequency_cm-1": 315, "symmetry": "Ag", "relative_intensity": null, "raman_active": true, "kinetic_energy": "Li 66%, N 30%"}, {"frequency_cm-1": 340, "symmetry": "Au (∥ b)", "relative_intensity": 24, "raman_active": false, "kinetic_energy": "N 58%, Li 40%", "motion": "bends TaN₄ groups"}, {"frequency_cm-1": 348, "symmetry": "Bg", "relative_intensity": null, "raman_active": true, "kinetic_energy": "N 61%, Li 30%", "motion": "bends TaN₄ groups"}, {"frequency_cm-1": 353, "symmetry": "Ag", "relative_intensity": null, "raman_active": true, "kinetic_energy": "N 98%", "motion": "bends TaN₄ groups"}, {"frequency_cm-1": 362, "symmetry": "Ag", "relative_intensity": null, "raman_active": true, "kinetic_energy": "N 77%, Li 22%", "motion": "bends TaN₄ groups"}, {"frequency_cm-1": 371, "symmetry": "Bg", "relative_intensity": null, "raman_active": true, "kinetic_energy": "N 58%, Li 38%"}, {"frequency_cm-1": 390, "symmetry": "Bu (⊥ b)", "relative_intensity": 4, "raman_active": false, "kinetic_energy": "Li 90%"}, {"frequency_cm-1": 402, "symmetry": "Bu (⊥ b)", "relative_intensity": 8, "raman_active": false, "kinetic_energy": "Li 90%"}, {"frequency_cm-1": 407, "symmetry": "Au (∥ b)", "relative_intensity": 4, "raman_active": false, "kinetic_energy": "N 50%, Li 48%"}, {"frequency_cm-1": 412, "symmetry": "Bg", "relative_intensity": null, "raman_active": true, "kinetic_energy": "Li 74%, N 24%"}, {"frequency_cm-1": 438, "symmetry": "Ag", "relative_intensity": null, "raman_active": true, "kinetic_energy": "Li 77%"}, {"frequency_cm-1": 438, "symmetry": "Bu (⊥ b)", "relative_intensity": 40, "raman_active": false, "kinetic_energy": "Li 59%, N 40%"}, {"frequency_cm-1": 440, "symmetry": "Au (∥ b)", "relative_intensity": 0, "raman_active": false, "kinetic_energy": "Li 72%, N 22%"}, {"frequency_cm-1": 461, "symmetry": "Au (∥ b)", "relative_intensity": 4, "raman_active": false, "kinetic_energy": "Li 53%, N 45%"}, {"frequency_cm-1": 493, "symmetry": "Bg", "relative_intensity": null, "raman_active": true, "kinetic_energy": "Li 92%"}, {"frequency_cm-1": 493, "symmetry": "Ag", "relative_intensity": null, "raman_active": true, "kinetic_energy": "Li 91%"}, {"frequency_cm-1": 495, "symmetry": "Bu (⊥ b)", "relative_intensity": 1, "raman_active": false, "kinetic_energy": "Li 90%"}, {"frequency_cm-1": 499, "symmetry": "Au (∥ b)", "relative_intensity": 1, "raman_active": false, "kinetic_energy": "Li 79%, N 15%"}, {"frequency_cm-1": 534, "symmetry": "Bg", "relative_intensity": null, "raman_active": true, "kinetic_energy": "Li 99%"}, {"frequency_cm-1": 535, "symmetry": "Ag", "relative_intensity": null, "raman_active": true, "kinetic_energy": "Li 98%"}, {"frequency_cm-1": 647, "symmetry": "Bu (⊥ b)", "relative_intensity": 83, "raman_active": false, "kinetic_energy": "N 90%", "motion": "stretches Ta–N antisymmetrically"}, {"frequency_cm-1": 657, "symmetry": "Au (∥ b)", "relative_intensity": 100, "raman_active": false, "kinetic_energy": "N 88%", "motion": "stretches Ta–N antisymmetrically"}, {"frequency_cm-1": 664, "symmetry": "Bg", "relative_intensity": null, "raman_active": true, "kinetic_energy": "N 90%", "motion": "stretches Ta–N antisymmetrically"}, {"frequency_cm-1": 667, "symmetry": "Ag", "relative_intensity": null, "raman_active": true, "kinetic_energy": "N 93%", "motion": "stretches Ta–N antisymmetrically"}, {"frequency_cm-1": 686, "symmetry": "Bu (⊥ b)", "relative_intensity": 81, "raman_active": false, "kinetic_energy": "N 86%", "motion": "stretches Ta–N antisymmetrically"}, {"frequency_cm-1": 765, "symmetry": "Bg", "relative_intensity": null, "raman_active": true, "kinetic_energy": "N 93%", "motion": "stretches Ta–N antisymmetrically"}, {"frequency_cm-1": 834, "symmetry": "Au (∥ b)", "relative_intensity": 3, "raman_active": false, "kinetic_energy": "N 95%", "motion": "stretches Ta–N symmetrically"}, {"frequency_cm-1": 835, "symmetry": "Ag", "relative_intensity": null, "raman_active": true, "kinetic_energy": "N 100%", "motion": "stretches Ta–N symmetrically"}]}, "ground_state": {"method": "r²SCAN", "program": "dft", "energy_above_hull_meV_per_atom": 0, "magnetic_order": "none"}, "notes_on_the_results": {"notes": ["The second strongest line, at 647 cm⁻¹, is 83% as strong as the strongest, so a small error could make them change places.", "The Born charges, as means over directions and each element's atoms, are 1.03 for Li, 2.56 for Ba, 2.53 for Ta and −2.69 for N. A line's dipole needn't follow from the mean Born charges, since their principal values run from 0.44 to 1.42 for Li and from −4.25 to −1.82 for N."]}, "run_times": {"this_property": ["r²SCAN DFPT Γ-point phonons, permittivity and Born charges with their ground state (20 atoms, 64 k-points, further k-points of its own for the field's response): 36 s on 16 vCPUs (AMD EPYC)."]}}